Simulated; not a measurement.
{"formula": "BaZrSb2", "space_group": "R-3m", "property": "orbital make-up of the electronic states", "method": {"name": "r²SCAN+rVV10, with Löwdin's projections of the states", "program": "our DFT code", "known_error": "In our tests on 61 crystals, our DFT code and VASP agreed within 0.05 eV on a centre and 1 point on a share nine times in ten, but another choice of orbitals often changes a share by 10 to 60% of itself, and typically moves a centre by 0.1 eV, or by 0.3 for an early metal's d and 0.7 for a metal's p."}, "notes": ["Our DFT code projects the states on free atoms' orbitals, made orthogonal by Löwdin's method, and our own script averages over energy, so counts and shares are approximate.", "A shell's centre is the mean energy of the middle 80% of its filled states, over all its element's atoms, and its marks are the means around their 10% and 90% points. Its count includes its share of the bonds, so a formally empty shell has one too.", "Energies are from the Fermi level, and states are counted down to −17 eV. A shell may have gaps between its marks, so its centre is a mean and needn't be a level. Weight in a distant band can pull a mark far out, and the centre too.", "Densities of states are of both spins, and are converged to about 5%, except beside narrow peaks and in dips. Those at the Fermi level are averaged over about 0.1 eV, so beside a steep edge they take in its tail.", "The rest of the states lies in shells that aren't named, such as most elements' outer s, or in no orbital, as between the atoms. Most metals' empty p shells aren't projected on, so their neighbours' counts and shares take in part of that weight.", "The empty d shell of Ba is projected on for the shares, and not for the counts.", "The d shell of Ba is wide enough to take in part of the neighbours' states, so its weight at the Fermi level can be too high.", "These states are calculated without spin–orbit coupling, which would split Ba 5p and Sb 5p."], "values": {"filled_shells": {"Ba 5p": {"electrons_per_atom": 6.0, "centre_eV": -13.64, "lower_mark_eV": -13.9, "upper_mark_eV": -13.0}, "Zr 4d": {"electrons_per_atom": 2.8, "centre_eV": -2.25, "lower_mark_eV": null, "upper_mark_eV": -1.0}, "Sb 5s": {"electrons_per_atom": 1.7, "centre_eV": -8.93, "lower_mark_eV": -9.6, "upper_mark_eV": -7.7}, "Sb 5p": {"electrons_per_atom": 4.2, "centre_eV": -2.15, "lower_mark_eV": -3.5, "upper_mark_eV": -0.9}}, "states_at_the_fermi_level_per_eV_per_atom": 0.19, "mean_states_per_eV_per_atom_in_ranges_from_the_fermi_level": {"−1.5 to 0 eV": 0.54, "−0.3 to 0 eV": 0.18, "0 to 0.3 eV": 0.21, "0 to 1.5 eV": 0.44}, "shares_at_the_fermi_level_percent": {"Sb 5p": 37, "Zr 4d": 37, "Ba 5d": 22, "the rest": 4}, "states_at_the_fermi_level_per_eV_per_atom_of_its_element": {"Ba 5d": 0.17, "Zr 4d": 0.28, "Sb 5s": 0.002, "Sb 5p": 0.14}}, "structure": {"cell": {"a": 4.353, "c": 23.535}, "sites": [["Ba", "3a", 0, 0, 0], ["Zr", "3b", 0, 0, 0.5], ["Sb", "6c", 0, 0, 0.2342]], "relaxed_in": "r²SCAN+rVV10", "starting_structure": "a calculated one from the Alexandria database"}, "ground_state": {"method": "r²SCAN+rVV10", "program": "our DFT code", "energy_above_hull_meV_per_atom": 14, "magnetic_order": "none"}, "notes_on_the_results": {"notes": ["Part of Zr 4d lies far down, among the s bands, which pull its lower mark down to −6.2 eV, so that isn't given as a value.", "Within 1.5 eV of the Fermi level the density of states, per eV and atom and averaged over about 0.1 eV, is highest (0.86) at −1.20 eV. It stays above half of that from −2.53 to −0.63 eV, which reaches beyond those 1.5 eV. Within 1.5 eV of the Fermi level it is lowest (0.18) at −0.15 eV."]}, "run_times": {"this_property": ["Our DFT code, r²SCAN+rVV10 single point with density of states, 2 runs (4 atoms, 10×10×10 k-mesh, 18×18×18 k-mesh for the density of states): 17 to 20 s each on 16 vCPUs (Intel Xeon).", "Of these, the runs added for the analysis of the shells (methods run: r²SCAN+rVV10) used 4.5 vCPU-minutes.", "Of these, the runs added for the analysis of the Fermi level (methods run: r²SCAN+rVV10) used 5.3 vCPU-minutes.", "A calculation may also rest on runs that weren't added for it."]}}